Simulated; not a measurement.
{"formula": "MgMnTe4", "space_group": "P2_1/c", "property": "band gap", "method": {"name": "HSE06, without phonons or spin–orbit coupling, but for the values that name the coupling", "program": "dft", "known_error": "In our tests on eight chalcogenides of divalent manganese, HSE06 missed the measured gap by 0.3 eV on average, and was about 1 eV too narrow in the one oxide."}, "notes": ["HSE06 can hold up moments and open a false gap in a compound that is really a metal, as many with one d electron or a mixed valence are.", "That is with the moments along c, and is only an estimate, since a magnet's band edges may be other states in the two methods.", "Coordinates of k are in the reciprocal axes of the conventional cell.", "The remaining notes are on the crystal's structure and ground state.", "r²SCAN+rVV10 can choose the wrong magnetic order, or give one to a crystal that really has none."], "structure": {"cell": {"a": 6.989, "b": 6.975, "c": 6.969, "beta": 89.81}, "sites": [["Mg", "2a", 0, 0, 0], ["Mn", "2d", 0.5, 0, 0.5], ["Te", "4e", 0.1191, 0.1113, 0.3875], ["Te", "4e", 0.391, 0.6179, 0.3831]], "relaxed_in": "r²SCAN+rVV10", "starting_structure": "a calculated one from the Materials Project"}, "values": {"band_gap_eV": 1.11, "gap_type": "indirect", "valence_top_at": "zone-boundary point k = (0, 0, 0.5)", "conduction_bottom_at": "Γ", "least_direct_gap_eV": 1.27, "least_direct_gap_at": "zone-boundary point k = (0, 0, 0.5)", "band_gap_with_spin_orbit_eV": 1.09}, "ground_state": {"method": "r²SCAN+rVV10", "program": "dft", "energy_above_hull_meV_per_atom": 6, "band_gap_eV": 0.5, "band_gap_with_spin_orbit_eV": 0.48, "magnetic_order": "antiferromagnetic"}, "notes_on_the_results": {"notes": ["The gap with spin–orbit coupling is HSE06's, less the 0.02 eV that the coupling takes from the gap in r²SCAN+rVV10 on this structure."]}, "run_times": {"this_property": ["HSE06 single point with band energies (12 atoms, 3×3×3 k-mesh, bands at 9 k-points, spin-polarised): 54 s on 16 vCPUs (AMD EPYC)."]}}